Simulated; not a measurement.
{"formula": "Na2BeGeO4", "space_group": "P2_1/c", "property": "spin–orbit splittings at the band edges", "method": {"name": "r²SCAN with spin–orbit coupling", "program": "dft", "known_error": "In our tests on 11 semiconductors with no atom heavier than tellurium, r²SCAN's split-off energies were typically 5% under the measured ones (in Carrier and Wei, arXiv:cond-mat/0403409), while its gaps are usually too narrow, and its spin splittings have had only one test against measurement (Sakano et al., arXiv:1205.3005)."}, "notes": ["The bands, and so the gap, were made self-consistent with spin–orbit coupling, with no atom moved.", "The crystal has an inversion, which with time reversal keeps every level twofold, so no band's spins are split.", "Coordinates of k are in the reciprocal axes of the conventional cell.", "The remaining notes are on the crystal's structure and ground state.", "The gap in r²SCAN is typically 20 to 30% too narrow, by our tests."], "values": {"r²SCAN_gap_without_the_coupling_eV": 4.61, "r²SCAN_gap_with_the_coupling_eV": 4.61, "valence_top_at": "zone-boundary point k = (0, 0.5, 0)", "conduction_bottom_at": "Γ", "valence_spin_splitting_meV": 0, "valence_spin_splitting_coefficient_α_eV_Å": 0, "conduction_spin_splitting_meV": 0, "conduction_spin_splitting_coefficient_α_eV_Å": 0}, "structure": {"cell": {"a": 7.221, "b": 4.996, "c": 10.088, "beta": 90.29}, "sites": [["Na", "4e", 0.0009, 0.2096, 0.3906], ["Na", "4e", 0.2606, 0.6844, 0.3627], ["Be", "4e", 0.4995, 0.6566, 0.0871], ["Ge", "4e", 0.279, 0.1557, 0.1601], ["O", "4e", 0.0517, 0.2379, 0.1222], ["O", "4e", 0.3123, 0.6882, 0.6269], ["O", "4e", 0.3142, 0.218, 0.3306], ["O", "4e", 0.4545, 0.171, 0.5747]], "relaxed_in": "r²SCAN", "starting_structure": "a calculated one from the Materials Project"}, "ground_state": {"method": "r²SCAN", "program": "dft", "energy_above_hull_meV_per_atom": 0, "magnetic_order": "none"}, "notes_on_the_results": {"notes": ["Without the coupling, neither edge is a threefold level that lies clear of the other bands, so no split-off energy is given."]}, "run_times": {"this_property": ["r²SCAN+SOC single point with band energies (32 atoms, 32 k-points, with a search for the band edges over many further k-points): 48 s on 16 vCPUs (AMD EPYC)."]}}